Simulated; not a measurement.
{"formula": "ZnMnAs2O7", "space_group": "P2_1/c", "property": "refractive index and optical absorption", "method": {"name": "r²SCAN+U by independent particles, moved to HSE06's gap, without excitons, local fields, phonons or spin–orbit coupling", "program": "dft", "known_error": "We have no test on magnets, and in our tests on 54 other crystals with direct gaps over 1.2 eV, it missed the refractive index measured below the gap by 3% on average."}, "notes": ["In a magnet one shift for all transitions is crude, and those within an ion's own shell, which colour many such crystals, are missing.", "The onsets share the error of HSE06's gap. In our tests on eight chalcogenides of divalent manganese, HSE06 missed the measured gap by 0.3 eV on average, and was about 1 eV too narrow in the one oxide.", "The remaining notes are on the crystal's structure and ground state.", "In our tests on oxides of divalent Mn or Ni, the gap in r²SCAN with a U was mostly too narrow, by up to 1.8 eV.", "r²SCAN+U can choose the wrong magnetic order, or give one to a crystal that really has none."], "caution": "The crystal's structure or ground state is in some doubt; see the notes after the results.", "values": {"refractive_index_at_long_wavelengths": 1.82, "electronic_permittivity": 3.31, "refractive_index_at_589_nm": 1.85, "refractive_index_at_589_nm_by_polarisation": {"at 44° from c": 1.83, "at 17° from a": 1.85, "along b": 1.86}, "birefringence_at_long_wavelengths": 0.026, "birefringence_at_589_nm": 0.026, "abbe_number": 38, "onset_of_direct_absorption_at_1_per_μm_eV": 4.35, "onset_above_band_gap_eV": 1.25, "onset_of_direct_absorption_at_10_per_μm_eV": 5.73, "direct_absorption_at_589_nm_per_μm": 0, "efficiency_of_an_ideal_solar_cell_0.5_μm_thick_by_direct_absorption_percent": 0.5}, "structure": {"cell": {"a": 7.29, "b": 8.653, "c": 9.575, "beta": 116.89}, "sites": [["Zn", "4e", 0.2419, 0.0594, 0.1233], ["Mn", "4e", 0.2579, 0.0555, 0.6247], ["As", "4e", 0.0225, 0.74, 0.7154], ["As", "4e", 0.4816, 0.7465, 0.04], ["O", "4e", 0.0065, 0.5804, 0.6106], ["O", "4e", 0.1485, 0.2464, 0.7122], ["O", "4e", 0.0334, 0.598, 0.1243], ["O", "4e", 0.247, 0.7025, 0.8831], ["O", "4e", 0.3562, 0.2536, 0.5404], ["O", "4e", 0.4645, 0.5898, 0.626], ["O", "4e", 0.4948, 0.087, 0.3528]], "relaxed_in": "r²SCAN+U (U = 1.7 eV on Mn)", "starting_structure": "a calculated one from the Materials Project"}, "ground_state": {"method": "r²SCAN+U", "program": "dft", "energy_above_hull_meV_per_atom": 11, "magnetic_order": "antiferromagnetic"}, "notes_on_the_results": {"notes": ["Every transition is moved up by 1.08 eV, which makes the least direct gap 3.17 eV, as in HSE06. The band gap in HSE06 is 3.10 eV, and without phonons nothing is absorbed between the two.", "The transition across r²SCAN+U's least direct gap, at Γ, is forbidden or nearly so: its Kane energy 2|p|²/m is under 0.01 eV. The first transition at that point whose mean Kane energy is 1 eV or more lies 1.61 eV higher.", "Direct absorption that is under 1 per μm, but can still matter in a thick piece, begins at the least direct gap of 3.17 eV.", "Some polarisation reaches 1 per μm at 4.19 eV, and at 4.61 eV all of them do, a spread of 0.42 eV. The first polarisation lies at 13° from a and the last nearly perpendicular to the ab plane, 72° apart.", "Sunlight (AM1.5G) offers 1.3 mA/cm² above the band gap of 3.10 eV, of which a film 500 nm thick on a mirror, with no reflection at its front, absorbs 0.2 by direct transitions. With only the radiative loss of a perfect absorber with that gap, a film's efficiency would be 0.5%.", "The remaining notes are on the crystal's structure and ground state.", "The crystal's relaxation moved far from the starting structure."]}, "run_times": {"this_property": ["HSE06 single point with band energies (44 atoms, 20 k-points, bands at 6 k-points, spin-polarised): 1.7 min on 32 vCPUs (AMD EPYC).", "r²SCAN+U single point with independent-particle optics (44 atoms, 72 k-points, 36-point k-mesh for the optics, 339 bands, k·p interpolation between the k-points, spin-polarised): 3.5 min on 16 vCPUs (AMD EPYC).", "r²SCAN+U single point with independent-particle optics (44 atoms, 72 k-points, 1 k-point for the optics, 80 empty bands, spin-polarised): 2.6 min on 16 vCPUs (AMD EPYC).", "Together these used 2.6 vCPU-hours."]}}